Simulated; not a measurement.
{"material": "amorphous SiO₂/largely crystalline HfO₂ with an oxide layer of Eu, at 3.6×10¹⁴ cations/cm²", "family": "thinner and thicker dipole layers between amorphous silica and largely crystalline hafnia", "design": {"dopant": "Eu", "codopant": null, "share": 50, "cations": 4}, "added_cations_1e14_per_cm2": {"Eu": 3.63}, "method": "Learned potentials made this structure. NEP89 quenched the two films, and PET-MAD relaxed them, and then, with every mass set to 25 u, melted the middle of the stack at 5000 K, held it at 3200 K for 4.5 ps, cooled it to 1400 K in 9 ps and then to 100 K, and relaxed it. r²SCAN in VASP at 420 eV (PAW, Γ point, dipole correction) then relaxed it for up to 12 steps, towards 0.12 eV/Å. Atoms tagged 0 stayed where the potentials put them, and those tagged 2 moved as one body. A threshold shift is the vacuum step of a blank, which is the same stack with a layer of HfO₂, less this stack's. The learned potential is poor for open 4f shells, so it melted Y in place of Eu, and only the DFT relaxation tells the two apart. There Eu is trivalent, with its 4f electrons held in the core, so their levels are left out of the gap. Our DFT code has no PAW file of Eu, Gd or Yb with 4f in the core, so VASP calculated these cells. The undoped ones are our DFT code's. The blank's layer has as many cations as this one. What HSE06 adds to the blank is taken from a blank with eight. No cell was tested for whether bonds still join the silica to the hafnia.", "check_against_measurements": "At this dose the method failed its check. With La, Al and Y, mean shifts from the blank were 0.165 V off, where predicting no shift gives 0.166, though the three came out in the measured order. From the stack with no layer, which wasn't the check's zero, they were 0.05 V off. The measured values were interpolated or scaled from other doses, and the other elements and quantities are unchecked at this one. No measured shift was compared for Eu.", "limits": "There is no silicon channel, gate metal or fixed charge, and the layer was put at the interface by hand. The potentials have no explicit long-range electrostatics. PET-MAD's energies favour large dipoles more than r²SCAN's do, so it probably exaggerates differences between layers. The slab's free faces can set its gap. The melt's height is fixed by an assumed volume for each oxide, which the added thickness mostly repeats.", "note": "This is one small glass. Its step scatters from glass to glass by 0.6 to 1.2 V, depending on the layer, so only the mean of many is a prediction. A state's shares are of its weight inside VASP's PAW spheres, and another division would give other shares.", "zero_of_the_shifts": "The blank only adds HfO₂ to HfO₂, which should shift nothing, yet its vacuum step lies 0.21 ± 0.05 V from that of the stack with no layer, for an unknown cause. So the zero of these shifts is unsure by about that much, and those from the blank were mostly more negative than the measured ones.", "threshold_shift_of_all_cells_V": {"mean": -0.26, "standard_error": 0.078, "cells": 127, "mean_from_the_stack_with_no_layer": -0.049}, "r2SCAN": {"vacuum_step_hafnia_less_silica_eV": -0.475, "slab_gap_eV": 4.133, "highest_filled_state_shares": {"Si": 0.0, "O": 0.93, "Hf": 0.07, "Eu": 0.0}, "lowest_empty_state_shares": {"Si": 0.01, "O": 0.16, "Hf": 0.76, "Eu": 0.06}, "threshold_shift_V": -0.926, "largest_force_left_eV_per_angstrom": 0.097, "dopants": {"Eu": {"effective_coordination_number": 5.78, "oxygen_bond_angstrom": 2.302, "share_of_its_oxygens_on_Si": 0.58, "share_of_its_oxygens_on_Hf": 0.58}}, "Si_O_Si_bridges": 41, "oxygens_on_one_Si": 14, "O_O_bonds": 0}, "structure_from_the_learned_potentials": {"cell_angstrom": [10.5, 10.5, 28.0], "elements": "Si O O Si Si Si Si O O Si Si O Si O O O O O O Si O O Si O O O O Si O Si O Si O O O O O O Si O O O Si O Si O Si Si O Si O Si Si O O Si O O O O O O O Si O Si O O O O O O O O O Hf Hf Hf O O O Hf O Hf O Hf O Hf Hf Hf O O O Hf O O Hf Hf O O Hf Hf O O O Hf O O Hf O O Hf O O O O O Hf Hf O O Hf O O Hf O O Hf Hf O O O O O O O O O O O Hf O O O Eu O Eu O Eu O O O Eu O", "tags": "0001100000110101011101100110010111110111010011111000110111100100101010101212122222122221221121121121212111221112112121221122122221112112112111221111111111", "positions_angstrom": [[0.76, 0.581, 5.961], [4.452, 4.374, 8.126], [8.65, 3.185, 6.85], [4.316, 5.778, 11.473], [9.733, 5.042, 10.535], [4.683, 7.5, 6.66], [5.706, 1.906, 6.053], [0.191, 9.733, 6.667], [2.17, 0.05, 5.308], [8.631, 1.666, 6.26], [7.064, 6.569, 10.766], [3.997, 7.091, 10.554], [9.533, 9.768, 7.81], [1.895, 3.125, 16.529], [4.379, 6.017, 6.047], [1.794, 3.573, 13.448], [1.183, 1.844, 6.886], [9.966, 8.542, 11.229], [10.25, 4.038, 11.714], [8.0, 8.666, 15.055], [5.341, 3.475, 5.788], [5.87, 10.059, 9.264], [5.88, 2.702, 13.587], [3.704, 10.429, 7.563], [3.813, 7.754, 8.016], [5.607, 10.318, 11.826], [0.313, 6.211, 10.372], [9.352, 4.511, 7.453], [2.787, 3.875, 6.15], [9.835, 6.552, 14.997], [4.206, 8.718, 5.67], [0.19, 3.9, 13.288], [10.146, 10.123, 9.262], [4.672, 3.383, 16.716], [8.5, 7.212, 14.4], [6.371, 8.879, 15.03], [7.197, 1.58, 5.51], [6.896, 8.157, 11.126], [3.162, 4.464, 9.139], [5.924, 5.676, 11.458], [8.646, 0.603, 7.503], [3.653, 4.482, 10.688], [1.56, 3.396, 7.097], [2.054, 3.38, 8.642], [2.992, 7.294, 9.299], [3.797, 6.031, 12.966], [0.77, 7.616, 10.995], [4.367, 0.91, 11.559], [1.786, 8.23, 9.85], [7.62, 7.162, 7.809], [9.89, 1.242, 5.267], [4.726, 0.668, 8.593], [6.596, 9.685, 10.687], [3.156, 0.214, 12.345], [8.622, 8.436, 7.806], [9.7, 10.076, 10.81], [6.978, 6.625, 9.166], [4.077, 1.232, 9.972], [7.325, 2.858, 12.951], [9.582, 4.357, 9.05], [0.354, 4.46, 6.818], [8.341, 8.339, 16.658], [4.675, 0.869, 5.333], [4.265, 4.461, 6.502], [10.357, 0.593, 11.868], [3.661, 10.243, 5.938], [2.408, 5.862, 8.846], [8.454, 5.859, 7.224], [1.472, 7.397, 12.409], [5.608, 1.663, 7.67], [8.063, 10.435, 10.95], [6.298, 7.531, 6.922], [2.526, 8.65, 17.743], [6.547, 1.577, 22.73], [7.602, 8.414, 18.994], [5.109, 1.576, 21.205], [5.806, 1.61, 17.063], [10.364, 5.071, 21.2], [6.221, 10.325, 20.918], [8.992, 5.07, 22.669], [3.695, 6.831, 20.725], [10.359, 1.576, 21.202], [10.092, 5.119, 19.02], [5.106, 8.577, 21.21], [3.693, 10.329, 20.722], [7.694, 10.324, 22.302], [8.953, 3.316, 20.717], [3.639, 6.904, 18.608], [7.697, 6.824, 22.303], [7.698, 3.321, 22.3], [1.316, 0.446, 15.461], [2.287, 5.49, 15.478], [3.736, 8.581, 22.682], [0.988, 4.86, 17.053], [9.993, 3.34, 17.075], [8.947, 6.826, 20.718], [3.574, 10.397, 18.629], [8.851, 10.062, 18.586], [1.295, 8.576, 22.73], [9.872, 6.128, 16.581], [2.444, 6.826, 22.307], [8.781, 3.536, 18.629], [6.23, 3.324, 20.909], [7.263, 0.275, 17.554], [9.712, 1.58, 18.913], [0.627, 1.583, 17.159], [0.98, 3.324, 20.91], [6.553, 5.072, 22.73], [1.296, 9.131, 16.242], [3.405, 1.682, 14.613], [4.743, 8.645, 19.088], [2.446, 3.324, 22.304], [5.041, 6.681, 17.08], [2.969, 8.68, 14.865], [0.973, 6.826, 20.916], [7.61, 5.412, 18.286], [0.971, 10.327, 20.916], [8.949, 6.959, 18.523], [2.442, 10.327, 22.306], [8.988, 8.576, 22.673], [4.893, 2.204, 12.341], [5.802, 4.844, 17.552], [3.737, 1.576, 22.679], [3.702, 3.322, 20.721], [3.329, 3.584, 15.056], [6.222, 6.827, 20.919], [1.3, 5.073, 22.73], [10.358, 8.576, 21.202], [5.113, 5.073, 21.206], [10.298, 5.257, 14.123], [7.057, 3.067, 17.71], [10.195, 8.472, 19.067], [8.944, 10.326, 20.716], [4.798, 5.187, 19.131], [4.961, 1.351, 18.923], [6.548, 8.575, 22.733], [4.608, 10.388, 16.764], [8.743, 9.903, 14.388], [1.295, 1.579, 22.731], [6.083, 1.495, 14.792], [2.434, 6.953, 14.046], [8.421, 5.791, 11.127], [3.741, 5.075, 22.675], [8.987, 1.571, 22.675], [1.553, 1.261, 13.431], [10.272, 10.185, 17.143], [8.54, 1.159, 13.17], [2.104, 5.771, 18.305], [6.175, 8.698, 17.32], [0.565, 7.662, 15.01], [10.096, 2.512, 13.887], [1.994, 0.997, 18.382], [4.572, 10.247, 14.479], [5.127, 3.973, 14.213]]}, "structure_after_r2SCAN": {"cell_angstrom": [10.5, 10.5, 28.0], "elements": "Si O O Si Si Si Si O O Si Si O Si O O O O O O Si O O Si O O O O Si O Si O Si O O O O O O Si O O O Si O Si O Si Si O Si O Si Si O O Si O O O O O O O Si O Si O O O O O O O O O Hf Hf Hf O O O Hf O Hf O Hf O Hf Hf Hf O O O Hf O O Hf Hf O O Hf Hf O O O Hf O O Hf O O Hf O O O O O Hf Hf O O Hf O O Hf O O Hf Hf O O O O O O O O O O O Hf O O O Eu O Eu O Eu O O O Eu O", "tags": "0001100000110101011101100110010111110111010011111000110111100100101010101212122222122221221121121121212111221112112121221122122221112112112111221111111111", "positions_angstrom": [[0.76, 0.581, 5.961], [4.452, 4.374, 8.126], [8.65, 3.185, 6.85], [4.236, 5.825, 11.495], [9.656, 5.092, 10.496], [4.683, 7.5, 6.66], [5.706, 1.906, 6.053], [0.191, 9.733, 6.667], [2.17, 0.05, 5.308], [8.631, 1.666, 6.26], [6.998, 6.61, 10.798], [3.925, 7.137, 10.566], [9.533, 9.768, 7.81], [1.53, 3.13, 16.381], [4.379, 6.017, 6.047], [1.618, 3.648, 13.368], [1.183, 1.844, 6.886], [9.904, 8.591, 11.201], [10.172, 4.04, 11.61], [7.718, 8.648, 14.826], [5.341, 3.475, 5.788], [5.776, 10.018, 9.258], [5.683, 2.837, 13.624], [3.704, 10.429, 7.563], [3.813, 7.754, 8.016], [5.619, 10.512, 11.795], [0.189, 6.284, 10.239], [9.352, 4.511, 7.453], [2.787, 3.875, 6.15], [9.568, 6.59, 14.798], [4.206, 8.718, 5.67], [0.015, 3.938, 13.201], [10.165, 10.141, 9.238], [4.255, 3.316, 16.695], [8.237, 7.216, 14.152], [6.095, 8.829, 14.764], [7.197, 1.58, 5.51], [6.769, 8.192, 11.183], [3.151, 4.478, 9.136], [5.847, 5.717, 11.466], [8.646, 0.603, 7.503], [3.603, 4.524, 10.694], [1.56, 3.396, 7.097], [2.054, 3.38, 8.642], [2.955, 7.316, 9.281], [3.68, 6.071, 12.976], [0.689, 7.649, 10.905], [4.323, 1.05, 11.506], [1.731, 8.261, 9.784], [7.62, 7.162, 7.809], [9.89, 1.242, 5.267], [4.726, 0.668, 8.593], [6.516, 9.705, 10.68], [3.109, 0.264, 12.197], [8.622, 8.436, 7.806], [9.621, 10.11, 10.75], [6.981, 6.692, 9.19], [4.1, 1.352, 9.916], [7.125, 3.067, 12.996], [9.582, 4.357, 9.05], [0.354, 4.46, 6.818], [8.039, 8.312, 16.427], [4.675, 0.869, 5.333], [4.265, 4.461, 6.502], [10.203, 0.682, 11.774], [3.661, 10.243, 5.938], [2.392, 5.872, 8.828], [8.454, 5.859, 7.224], [1.382, 7.345, 12.299], [5.608, 1.663, 7.67], [7.988, 10.434, 10.807], [6.298, 7.531, 6.922], [2.15, 8.608, 17.539], [6.133, 1.541, 22.47], [7.254, 8.398, 18.752], [4.695, 1.54, 20.944], [5.45, 1.584, 16.938], [9.951, 5.035, 20.94], [5.807, 10.289, 20.658], [8.578, 5.034, 22.408], [3.282, 6.795, 20.465], [9.945, 1.54, 20.942], [9.714, 5.08, 18.767], [4.693, 8.541, 20.95], [3.28, 10.293, 20.462], [7.28, 10.288, 22.042], [8.54, 3.28, 20.457], [3.262, 6.851, 18.37], [7.283, 6.788, 22.043], [7.284, 3.285, 22.04], [1.019, 0.471, 15.264], [1.967, 5.504, 15.395], [3.322, 8.545, 22.422], [0.595, 4.839, 16.916], [9.604, 3.32, 16.827], [8.533, 6.79, 20.458], [3.2, 10.338, 18.402], [8.5, 10.042, 18.339], [0.881, 8.54, 22.47], [9.566, 6.152, 16.375], [2.03, 6.79, 22.047], [8.402, 3.513, 18.378], [5.816, 3.288, 20.649], [6.915, 0.259, 17.349], [9.359, 1.562, 18.67], [0.262, 1.574, 16.925], [0.567, 3.288, 20.649], [6.139, 5.036, 22.47], [0.969, 9.16, 16.042], [3.194, 1.74, 14.525], [4.353, 8.588, 18.854], [2.032, 3.288, 22.044], [4.594, 6.62, 16.784], [2.679, 8.706, 14.728], [0.56, 6.79, 20.656], [7.26, 5.414, 17.966], [0.558, 10.291, 20.656], [8.583, 6.944, 18.282], [2.028, 10.291, 22.046], [8.574, 8.54, 22.413], [4.727, 2.353, 12.335], [5.447, 4.835, 17.27], [3.323, 1.54, 22.419], [3.289, 3.286, 20.461], [3.041, 3.6, 15.038], [5.808, 6.791, 20.659], [0.887, 5.037, 22.47], [9.944, 8.54, 20.942], [4.7, 5.037, 20.946], [10.058, 5.3, 13.951], [6.687, 3.062, 17.49], [9.826, 8.446, 18.816], [8.53, 10.29, 20.456], [4.49, 5.202, 18.875], [4.58, 1.292, 18.742], [6.134, 8.539, 22.473], [4.269, 10.368, 16.576], [8.463, 9.905, 14.196], [0.881, 1.543, 22.471], [5.872, 1.546, 14.714], [2.234, 6.941, 13.994], [8.358, 5.826, 11.142], [3.327, 5.039, 22.415], [8.574, 1.535, 22.415], [1.386, 1.315, 13.253], [9.918, 10.18, 16.894], [8.279, 1.252, 13.065], [1.73, 5.719, 18.161], [5.808, 8.628, 17.078], [0.29, 7.694, 14.805], [9.901, 2.567, 13.806], [1.628, 0.923, 18.108], [4.342, 10.243, 14.273], [4.92, 4.06, 14.338]]}, "run_times": ["melt and quench of 2 cells with the learned potential PET-MAD, 64 runs (154 atoms): 1,886 to 5,614 s each on 4 vCPUs (AMD EPYC, Intel Xeon).", "r²SCAN relaxation in VASP, 127 runs (154 atoms): 874 to 3,984 s each on 16 vCPUs (AMD EPYC, Intel Xeon).", "HSE06 single point in VASP, 4 runs (154 atoms): 1,485 to 1,872 s each on 16 vCPUs (AMD EPYC, Intel Xeon)."]}